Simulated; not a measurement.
{"formula": "UO2F2", "space_group": "R-3m", "property": "Seebeck coefficient against doping and temperature", "of": {"carriers": "holes"}, "method": {"name": "Boltzmann equation at a constant relaxation time, on HSE06's bands with spin–orbit coupling, as our own script fitted them to its levels and r²SCAN's", "program": "The DFT code and BoltzTraP2 26.3.1", "known_error": "In our only tests with gaps over 1 eV in r²SCAN, on three oxides and TiCoSb, whose gaps reach 2.2 eV, it fell short of all 14 measured coefficients, typically by a third."}, "notes": ["BoltzTraP2 interpolated the bands from 72 k-points that symmetry leaves distinct, and misses further points near the edges by about 1 meV.", "Each mass is that of one parabolic band with as many holes and the same conductivity or Seebeck coefficient.", "The values without an axis are for grains of all orientations side by side.", "While one sign of carrier conducts, the coefficient depends on how the relaxation time changes with energy, and not on its length. The second set of values has scattering in proportion to the density of states, which in doped crystals missed measurements by more, nearly always falling short, and sometimes had the wrong sign.", "Doping only moves the Fermi level in the static crystal's bands, which is crude at 10²¹ per cm³. Phonon drag and polarons are left out, and whether the crystal can be so doped or so heated isn't calculated.", "The remaining notes are on the crystal's structure and ground state.", "Where empty 5f levels set the gap, that in r²SCAN+rVV10 can be far narrower than a hybrid functional's, and we haven't tested it against measurement.", "With spin–orbit coupling a gap in r²SCAN+rVV10 is usually too narrow, so it needn't be nearer the real one than the gap without."], "caution": "Some of these results are doubtful; see the notes after them.", "values": {"net_doping_per_cm3": [1e+18, 1e+19, 1e+20, 1e+21], "seebeck_coefficient_microvolt_per_K": {"300 K": [662, 464, 270, 106], "600 K": [755, 556, 359, 174], "900 K": [800, 602, 404, 210]}, "seebeck_coefficient_with_scattering_by_density_of_states_microvolt_per_K": {"300 K": [604, 407, 216, 66], "600 K": [697, 498, 302, 122], "900 K": [746, 548, 350, 160]}, "seebeck_coefficient_by_axis_microvolt_per_K": {"a": {"300 K": [662, 464, 270, 107], "600 K": [758, 560, 363, 179], "900 K": [806, 608, 410, 216]}, "c": {"300 K": [662, 464, 269, 103], "600 K": [749, 550, 353, 166], "900 K": [792, 593, 395, 201]}}, "conductivity_over_relaxation_time_1e18_per_ohm_m_s": {"300 K": [0.0072, 0.072, 0.72, 6.7], "600 K": [0.0065, 0.065, 0.65, 6.1], "900 K": [0.0057, 0.057, 0.57, 5.4]}, "conductivity_over_relaxation_time_by_axis_1e18_per_ohm_m_s": {"a": {"300 K": [0.0065, 0.065, 0.64, 6.0], "600 K": [0.0059, 0.059, 0.59, 5.6], "900 K": [0.0053, 0.053, 0.53, 5.0]}, "c": {"300 K": [0.0088, 0.088, 0.87, 8.0], "600 K": [0.0077, 0.077, 0.76, 7.1], "900 K": [0.0065, 0.065, 0.64, 6.0]}}, "fermi_level_below_the_valence_band_top_eV": {"300 K": [-0.13, -0.07, -0.01, 0.09], "600 K": [-0.33, -0.21, -0.09, 0.06], "900 K": [-0.54, -0.36, -0.18, 0.01]}, "conductivity_mass_in_electron_masses": {"300 K": [3.9, 3.9, 3.9, 4.2], "600 K": [4.3, 4.3, 4.4, 4.6], "900 K": [5.0, 5.0, 5.0, 5.3]}, "seebeck_mass_in_electron_masses": {"300 K": [3.7, 3.7, 3.7, 3.9], "600 K": [3.8, 3.8, 3.8, 3.8], "900 K": [3.6, 3.6, 3.6, 3.5]}, "highest_power_factor_over_relaxation_time_1e10_W_per_m_K2_s": {"300 K": 7.6, "600 K": 18, "900 K": 24}, "doping_at_that_power_factor_per_cm3": {"300 K": 7e+20, "600 K": 1e+21, "900 K": 1e+21}, "seebeck_coefficient_at_that_power_factor_microvolt_per_K": {"300 K": 131, "600 K": 174, "900 K": 210}, "gap_of_these_bands_eV": 4.5}, "structure": {"cell": {"a": 4.208, "c": 14.994}, "sites": [["U", "3a", 0, 0, 0], ["O", "6c", 0, 0, 0.1166], ["F", "6c", 0, 0, 0.3361]], "relaxed_in": "r²SCAN+rVV10", "starting_structure": "a calculated one from the Materials Project"}, "ground_state": {"method": "r²SCAN+rVV10", "program": "dft", "energy_above_hull_meV_per_atom": 0, "magnetic_order": "none"}, "notes_on_the_results": {"notes": ["The bands are r²SCAN's, corrected by a fit to HSE06's own levels at 64 k-points. Near the edges the fit misses a point that is left out of it by about 4 meV, on average.", "The bands have a gap of 4.50 eV, against a gap of 2.17 eV in r²SCAN with spin–orbit coupling. HSE06 places f bands only roughly, so these results would be unreliable if the narrow f bands of U lay near a band edge, which this calculation doesn't tell.", "Within 0.3 eV of their top, the valence bands have maxima at Γ (one valley).", "The highest power factor is sought among the dopings of 10¹⁷ to 10²¹ per cm³ that give the coefficient the carriers' own sign, and leave the Fermi level within 0.5 eV of the gap. At 600 and 900 K it is still rising at one of those limits.", "The remaining notes are on the crystal's structure and ground state.", "Learned potentials relaxed some other structures of this formula and put them higher, and DFT didn't calculate them, so one may still be lower."]}, "run_times": {"this_property": ["r²SCAN single point, 2 runs (5 atoms): 4 s (196 k-points) and 7 s (675 k-points) on 4 vCPUs (AMD EPYC).", "r²SCAN single point with band energies, 2 runs (5 atoms, 196 k-points): 4 s (bands at 11 k-points) and 7 s (bands at 91 k-points) on 4 vCPUs (AMD EPYC).", "r²SCAN+SOC single point with band energies (5 atoms, 196 k-points, bands at 72 k-points): 8 s on 16 vCPUs (Intel Xeon).", "r²SCAN+SOC single point with band energies, 2 runs (5 atoms, 196 k-points): 15 s (bands at 16 k-points) and 17 s (bands at 32 k-points) on 4 vCPUs (Intel Xeon).", "Gaussian-process model of a hybrid's correction to the bands, 3 runs: 1 to 2 s each on 4 vCPUs (AMD EPYC), summing to 4 s.", "HSE06+SOC single point with band energies, 2 runs (5 atoms, 108 k-points, light settings): 6.3 min (bands at 20 k-points) and 6.8 min (bands at 28 k-points) on 16 vCPUs (Intel Xeon).", "BoltzTraP2, band interpolation and Boltzmann transport (5 atoms, 6 bands, 72 irreducible k-points): 6 s on 4 vCPUs (AMD EPYC).", "BoltzTraP2, band interpolation and search for valleys (5 atoms, 6 bands, 72 irreducible k-points): 3 s on 4 vCPUs (AMD EPYC).", "Together these used 3.6 vCPU-hours."]}}